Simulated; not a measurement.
{"formula": "ZnW2O6", "space_group": "Cc", "property": "electronic permittivity and Born charges", "method": {"name": "HSE06 perturbation theory, with the ions held, on the structure from r²SCAN+U (U = 3 eV on W)", "program": "dft", "known_error": "In our tests of HSE06 on 15 magnetic insulators, beside four in which it gave no value or didn't finish, the electronic permittivity was typically 6% from the measured one, and no crystal's mean error was much over 10%, except in two compounds of Eu, whose values were 20 and 51% too high, but no tested crystal had a moment on a 4d or 5d metal."}, "notes": ["The values leave out spin–orbit coupling.", "The remaining notes are on the crystal's structure and ground state.", "The gap in r²SCAN+U may be too narrow, but a U on Mo or W can also open a gap in a crystal that is really a metal.", "The magnetic orders were compared without spin–orbit coupling, which is strong on W, and can change which is lowest.", "r²SCAN+U can choose the wrong magnetic order, or give one to a crystal that really has none.", "A U can give moments to a compound with one d electron that really has none, as it does the metal SrVO₃, and VO₂, whose ions really pair.", "With a U, an order of the d orbitals can distort a crystal far more than it really does."], "caution": "The crystal's structure or ground state is in some doubt; see the notes after the results.", "structure": {"cell": {"a": 10.15, "b": 11.252, "c": 8.978, "beta": 123.74}, "sites": [["Zn", "4a", 0, 0.1228, 0], ["Zn", "4a", 0.0006, 0.3758, 0.501], ["W", "4a", 0.1022, 0.1296, 0.7409], ["W", "4a", 0.11, 0.3798, 0.2476], ["W", "4a", 0.3559, 0.1254, 0.2555], ["W", "4a", 0.3664, 0.3739, 0.7591], ["O", "4a", 0.0054, 0.4878, 0.3122], ["O", "4a", 0.0061, 0.2376, 0.8207], ["O", "4a", 0.1792, 0.2632, 0.6792], ["O", "4a", 0.1815, 0.2425, 0.1854], ["O", "4a", 0.1845, 0.4886, 0.6801], ["O", "4a", 0.1858, 0.005, 0.1901], ["O", "4a", 0.3085, 0.3733, 0.4961], ["O", "4a", 0.3125, 0.124, 0.0122], ["O", "4a", 0.42, 0.3743, 0.0023], ["O", "4a", 0.4261, 0.1222, 0.4923], ["O", "4a", 0.4917, 0.2391, 0.8108], ["O", "4a", 0.4958, 0.491, 0.3177]], "relaxed_in": "r²SCAN+U (U = 3 eV on W)", "starting_structure": "a calculated one from the Alexandria database"}, "values": {"electronic_permittivity": null, "refractive_index": null, "principal_refractive_indices": null, "birefringence": null, "reflectance_below_the_gap": null, "electronic_polarisability_Å3_per_formula_unit": null, "electronic_permittivity_tensor": null, "born_charges_e": null}, "ground_state": {"method": "r²SCAN+U", "program": "dft", "energy_above_hull_meV_per_atom": 105, "magnetic_order": "ferrimagnetic"}, "notes_on_the_results": {"notes": ["No permittivity is given. In HSE06 the crystal doesn't keep its magnetic order.", "The remaining notes are on the crystal's structure and ground state.", "In a separate calculation of its elastic constants at 0 K, a strain lowered the structure's energy, so it came out mechanically unstable. These values are for it undistorted.", "The crystal's relaxation began in space group Pmn2_1 with 18 atoms in the primitive cell, and didn't keep that symmetry."]}, "run_times": {"this_property": ["HSE06 single point (36 atoms, 3×3×3 k-mesh, spin-polarised): 32 min on 16 vCPUs (AMD EPYC)."]}}